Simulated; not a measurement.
{"formula": "Mg3As2", "space_group": "R-3c", "property": "spin–orbit splittings at the band edges", "method": {"name": "r²SCAN with spin–orbit coupling", "program": "dft", "known_error": "In our tests on 11 semiconductors with no atom heavier than tellurium, r²SCAN's split-off energies were typically 5% under the measured ones (in Carrier and Wei, arXiv:cond-mat/0403409), while its gaps are usually too narrow, and its spin splittings have had only one test against measurement (Sakano et al., arXiv:1205.3005)."}, "notes": ["The bands, and so the gap, were made self-consistent with spin–orbit coupling, with no atom moved.", "The crystal has an inversion, which with time reversal keeps every level twofold, so no band's spins are split.", "The remaining notes are on the crystal's structure and ground state.", "The gap in r²SCAN is typically 20 to 30% too narrow, by our tests."], "caution": "The crystal's structure or ground state is in some doubt; see the notes after the results.", "values": {"r²SCAN_gap_without_the_coupling_eV": 1.39, "r²SCAN_gap_with_the_coupling_eV": 1.36, "valence_top_at": "Γ", "conduction_bottom_at": "Γ", "valence_spin_splitting_meV": 0, "valence_spin_splitting_coefficient_α_eV_Å": 0, "conduction_spin_splitting_meV": 0, "conduction_spin_splitting_coefficient_α_eV_Å": 0}, "measured": ["Measured on Mg3As2 (cubic, Ia-3): band gap 2.6 eV."], "structure": {"cell": {"a": 6.82, "c": 16.783}, "sites": [["Mg", "18e", 0.277, 0, 0.25], ["As", "12c", 0, 0, 0.1326]], "relaxed_in": "r²SCAN", "starting_structure": "a calculated one from the Open Quantum Materials Database"}, "ground_state": {"method": "r²SCAN", "program": "dft", "energy_above_hull_meV_per_atom": 69, "magnetic_order": "none"}, "notes_on_the_results": {"notes": ["Without the coupling, neither edge is a threefold level that lies clear of the other bands, so no split-off energy is given.", "The remaining notes are on the crystal's structure and ground state.", "The crystal lies 69 meV per atom above another structure of this formula, a measured one (COD 1011347) in space group Ia-3."]}, "run_times": {"this_property": ["r²SCAN+SOC single point with band energies (10 atoms, 50 k-points, with a search for the band edges over many further k-points): 9 s on 16 vCPUs (AMD EPYC)."]}}